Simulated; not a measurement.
{"formula": "Mg30CoCrO32", "space_group": "P4/mmm", "property": "band gap", "method": {"name": "HSE06, without phonons or spin–orbit coupling", "program": "dft", "known_error": "In our tests on 44 magnetic insulators of 3d metals, HSE06 missed the measured gap, mostly an edge of absorption, by 0.7 eV on average, and was usually too wide."}, "notes": ["Whether the gap is direct is left open, since the calculated cell is nearly 32 copies of a smaller one, whose bands it folds together.", "The remaining notes are on the crystal's structure and ground state.", "r²SCAN+U can choose the wrong magnetic order, or give one to a crystal that really has none."], "caution": "The crystal's structure or ground state is in some doubt; see the notes after the results.", "values": {"band_gap_eV": 2.07, "gap_type": null, "least_direct_gap_eV": null, "sizes_of_the_largest_moments_within_atomic_spheres_μB": {"Cr": 2.46, "Co": 1.86}}, "structure": {"cell": {"a": 8.41, "c": 8.424}, "sites": [["Mg", "1a", 0, 0, 0], ["Mg", "1b", 0, 0, 0.5], ["Mg", "2e", 0, 0.5, 0.5], ["Mg", "2f", 0, 0.5, 0], ["Mg", "4j", 0.252, 0.252, 0], ["Mg", "4k", 0.2492, 0.2492, 0.5], ["Mg", "8s", 0.2503, 0, 0.2488], ["Mg", "8t", 0.2511, 0.5, 0.2452], ["Co", "1c", 0.5, 0.5, 0], ["Cr", "1d", 0.5, 0.5, 0.5], ["O", "2g", 0, 0, 0.2514], ["O", "2h", 0.5, 0.5, 0.2657], ["O", "4i", 0, 0.5, 0.2538], ["O", "4l", 0.2488, 0, 0], ["O", "4m", 0.2512, 0, 0.5], ["O", "4n", 0.2391, 0.5, 0], ["O", "4o", 0.2567, 0.5, 0.5], ["O", "8r", 0.2507, 0.2507, 0.2507]], "relaxed_in": "r²SCAN+U (U = 2.3 eV on Co and 1 eV on Cr)", "starting_structure": "a calculated one from the Materials Project"}, "ground_state": {"method": "r²SCAN+U", "program": "dft", "energy_above_hull_meV_per_atom": 25, "band_gap_eV": 1.3, "magnetic_order": "ferromagnetic", "kind_of_order_is_decided_in_this_method": false}, "notes_on_the_results": {"notes": ["The remaining notes are on the crystal's structure and ground state.", "The lowest calculated mixture of competing phases rests on the fitted energy of Co, with which that metal's compounds are usually off by 0.1 eV for each of its atoms, and seldom by over 0.3. Alloys and other metal-rich compounds of Co are left out in r²SCAN+U, and one of them might lower the mixture.", "The magnetic order is undecided, since the lowest states are too close to rank with confidence."]}, "run_times": {"this_property": ["HSE06 single point with band energies (64 atoms, 8 k-points, bands at 4 k-points, spin-polarised): 48 s on 32 vCPUs (Intel Xeon)."]}}